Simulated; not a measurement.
{"formula": "Sb2SeS2", "space_group": "R-3m", "property": "point defect", "of": {"defect": "Se vacancy"}, "method": {"name": "r²SCAN+rVV10 supercell at one k-point, searched from several starting structures in PBEsol, corrected for its size, and set against HSE06's band edges", "program": "VASP 6.6.1, with our DFT code for the band edges and the permittivity, and pydefect 0.10.1 for the correction", "known_error": "Seven anion vacancies' levels were 0.6 eV from measured ones on average; formation energies were 0.5 eV off for Schottky and Frenkel pairs, nearly all in halides, and a like calculation of neutral oxygen vacancies was 0.8 eV off."}, "notes": ["Charges from +2 to 0 were calculated, in a supercell of 50 atoms whose images lie 10.4 Å apart. There, at one mean-value k-point, away from Γ, VASP relaxed seven defect structures with PBEsol, and then, with r²SCAN+rVV10, the best at each charge that the defect held. A relaxation stops, often at its first step in the second functional, once it is predicted to gain under 4 meV more in the first or 8 meV in the second, and that gain is counted. One that runs out of steps may have up to 50 meV left. The size correction (after Kumagai and Oba) uses a static permittivity of 13 to over 200 by axis.", "The remaining notes are on the crystal's structure and ground state.", "Without spin–orbit coupling, a narrow gap in r²SCAN+rVV10 of a compound of Sb, Te, Hg or Tl can be too wide as well as too narrow.", "With spin–orbit coupling a gap in r²SCAN+rVV10 is usually too narrow, so it needn't be nearer the real one than the gap without."], "caution": "Some of these results are doubtful; see the notes after them.", "structure": {"cell": {"a": 3.938, "c": 28.288}, "sites": [["Sb", "6c", 0, 0, 0.4013], ["Se", "3a", 0, 0, 0], ["S", "6c", 0, 0, 0.2158]], "relaxed_in": "r²SCAN+rVV10", "starting_structure": "a calculated one from the Open Quantum Materials Database"}, "values": {"host_band_gap_eV": 0.88, "stable_charges": [2, 0], "further_charges_may_be_stable": true, "transition_levels": [{"charges": "+2/0", "above_valence_band_eV": 0.74, "below_conduction_band_eV": 0.14}], "formation_energy_with_fermi_level_at_valence_band_top_eV": {"+2": -1.39, "0": 0.09}, "formation_energy_with_fermi_level_in_mid_gap_eV": -0.51, "growth_for_these_energies": {"favours_the_defect": "most", "chemical_potentials_from_elements_at_0_K_eV": {"Se": -0.48}, "in_equilibrium_with": ["the phases into which the crystal would decompose, in its place", "elemental Sb", "solid Sb₂Se₃ from the Materials Project"]}, "opposite_growth": {"chemical_potentials_from_elements_at_0_K_eV": {"Se": -0.01}, "in_equilibrium_with": ["the phases into which the crystal would decompose, in its place", "solid Sb₂Se₃ from the Materials Project", "solid SbSe₂ (structure by analogy)"], "adds_to_formation_energy_eV": 0.47}}, "ground_state": {"method": "r²SCAN+rVV10", "program": "our DFT code", "energy_above_hull_meV_per_atom": 76, "magnetic_order": "none"}, "notes_on_the_results": {"notes": ["Aligned by the mean electrostatic potential, HSE06's valence-band top lies 0.16 eV below r²SCAN+rVV10's, and its conduction-band bottom 0.08 eV above r²SCAN+rVV10's, whose gap is 0.64 eV with the supercell's settings. These values leave out spin–orbit coupling, which narrows the ground state's gap by 0.11 eV. Unless it is said below, a deep level stays put while those edges move, so its depth changes by that edge's shift.", "The level (+2/0) takes more than one electron at once (negative U), and there the charge +1 lies 0.13 eV higher by a hydrogen-like estimate.", "At a charge of +2, its 6 nearest Sb (at first 2.98 Å away) move by up to 0.3 Å inwards. At a charge of 0, its 6 nearest Sb (at first 2.98 Å away) move by up to 0.3 Å inwards.", "These energies put the crystal 76 meV per atom above its competing phases of other formulas, so it is taken as level with them, which narrows the chemical potentials' range or fixes them.", "No run was made at a negative charge, since the search stops where PBEsol shows no level of the defect's own for more electrons, so such a state isn't ruled out.", "With the Fermi level less than 0.70 eV above the valence-band top its energy is below zero, so it would form until it had pushed the Fermi level back. No growth is in equilibrium with so unstable a crystal. Its own atoms' chemical potentials are on average 0.08 eV higher than those that are used, and one element's may be many times that, which would shift the formation energies, but not the levels."]}, "run_times": {"this_property": ["Our DFT code, r²SCAN single point, 2 runs (5 atoms): 3 s (100 k-points) and 5 s (392 k-points) on 4 vCPUs (AMD EPYC).", "Our DFT code, r²SCAN single point with band energies, 4 runs (5 atoms): from 7 s (242 k-points, bands at 33 k-points) to 11 s (242 k-points, bands at 104 k-points) on 4 vCPUs, summing to 32 s.", "Our DFT code, HSE06 single point with band energies (5 atoms, 121 k-points, bands at 5 k-points): 53 s on 16 vCPUs (Intel Xeon).", "Our DFT code, r²SCAN DFPT Γ-point phonons, permittivity and Born charges with their ground state (5 atoms, 392 k-points, further k-points of its own for the field's response): 44 s on 16 vCPUs (Intel Xeon).", "Our DFT code, r²SCAN DFPT Γ-point phonons with their ground state (5 atoms, 1,350 k-points): 30 s on 16 vCPUs (Intel Xeon).", "pydefect, finite-size charge corrections, 5 runs: 3 s each on 4 vCPUs (Intel Xeon), summing to 15 s.", "Its runs, timed or not, include those on the perfect crystal, and any on an element, but not those behind its hull of competing phases."]}}